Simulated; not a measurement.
{"formula": "C6H8N3O9PPb", "space_group": "P-1", "property": "electric field gradients and quadrupole couplings", "method": {"name": "r²SCAN+rVV10", "program": "dft", "known_error": "In our tests on 74 crystals, 83 quadrupole couplings of various elements lay typically 10% from the measured ones, and within 25% four times in five, though small ones can be far off."}, "notes": ["The gradients are for atoms at rest. Vzz is the tensor's principal value of largest size. A coupling is the size of eQVzz/h, for the isotope's tabulated quadrupole moment Q (Stone, IAEA, INDC(NDS)-0833, 2021). A site's number counts its element's sites in the structure's order.", "Spin–orbit coupling is left out, which can move the gradients at and beside Pb. In our tests it moved some heavy elements' by next to nothing, and Bi's in Bi₂Se₃ by over half.", "We haven't compared a gradient at Pb with measurement, so the known error doesn't cover it.", "Our tests had no ²H, and no ¹⁴N in a molecule. Where water or a CH₃, NH₃ or NH₄ group turns, a measured coupling is an average, and can be far smaller.", "The remaining notes are on the crystal's structure and ground state.", "In a crystal of molecules, the gap in r²SCAN+rVV10 was typically 35 to 45% narrower than by G₀W₀ in our tests."], "caution": "Some of these results are doubtful; see the notes after them.", "values": {"sites": {"Pb": {"Vzz_1e21_V_per_m2": -19.4, "asymmetry": 0.16}, "C1": {"Vzz_1e21_V_per_m2": 3.03, "asymmetry": 0.13}, "C2": {"Vzz_1e21_V_per_m2": 2.91, "asymmetry": 0.23}, "C3": {"Vzz_1e21_V_per_m2": 4.35, "asymmetry": 0.07}, "C4": {"Vzz_1e21_V_per_m2": -3.11, "asymmetry": 0.86}, "C5": {"Vzz_1e21_V_per_m2": -3.56, "asymmetry": 0.79}, "C6": {"Vzz_1e21_V_per_m2": 1.23, "asymmetry": 0.74}, "P": {"Vzz_1e21_V_per_m2": 2.75, "asymmetry": 0.33}, "O1": {"Vzz_1e21_V_per_m2": 21.3, "asymmetry": 0.68, "isotope": "17O", "quadrupole_coupling_size_MHz": 13.2, "highest_NQR_line_MHz": 3.68}, "O2": {"Vzz_1e21_V_per_m2": 21.0, "asymmetry": 0.8, "isotope": "17O", "quadrupole_coupling_size_MHz": 13.0, "highest_NQR_line_MHz": 3.55}, "O3": {"Vzz_1e21_V_per_m2": 10.8, "asymmetry": 0.81, "isotope": "17O", "quadrupole_coupling_size_MHz": 6.71, "highest_NQR_line_MHz": 1.83}, "O4": {"Vzz_1e21_V_per_m2": 8.91, "asymmetry": 0.26, "isotope": "17O", "quadrupole_coupling_size_MHz": 5.51, "highest_NQR_line_MHz": 1.63}, "O5": {"Vzz_1e21_V_per_m2": 8.01, "asymmetry": 0.43, "isotope": "17O", "quadrupole_coupling_size_MHz": 4.96, "highest_NQR_line_MHz": 1.44}, "O6": {"Vzz_1e21_V_per_m2": 21.5, "asymmetry": 0.54, "isotope": "17O", "quadrupole_coupling_size_MHz": 13.3, "highest_NQR_line_MHz": 3.79}, "O7": {"Vzz_1e21_V_per_m2": -21.0, "asymmetry": 0.96, "isotope": "17O", "quadrupole_coupling_size_MHz": 13.0, "highest_NQR_line_MHz": 3.46}, "O8": {"Vzz_1e21_V_per_m2": 20.9, "asymmetry": 0.84, "isotope": "17O", "quadrupole_coupling_size_MHz": 12.9, "highest_NQR_line_MHz": 3.51}, "O9": {"Vzz_1e21_V_per_m2": 21.5, "asymmetry": 0.68, "isotope": "17O", "quadrupole_coupling_size_MHz": 13.3, "highest_NQR_line_MHz": 3.7}, "N1": {"Vzz_1e21_V_per_m2": 0.47, "asymmetry": 0.61, "Vzz_axis": "along a", "isotope": "14N", "quadrupole_coupling_size_MHz": 0.233, "highest_NQR_line_MHz": 0.21}, "N2": {"Vzz_1e21_V_per_m2": 2.35, "asymmetry": 0.4, "Vzz_axis": "at 88° to the line to its nearest atom, an H", "isotope": "14N", "quadrupole_coupling_size_MHz": 1.16, "highest_NQR_line_MHz": 0.987}, "N3": {"Vzz_1e21_V_per_m2": 0.38, "asymmetry": 0.9, "Vzz_axis": "towards a neighbouring O", "isotope": "14N", "quadrupole_coupling_size_MHz": 0.189, "highest_NQR_line_MHz": 0.184}, "H1": {"Vzz_1e21_V_per_m2": 2.84, "asymmetry": 0.04, "isotope": "2H", "quadrupole_coupling_size_MHz": 0.196, "highest_NQR_line_MHz": 0.149}, "H2": {"Vzz_1e21_V_per_m2": 2.79, "asymmetry": 0.06, "isotope": "2H", "quadrupole_coupling_size_MHz": 0.193, "highest_NQR_line_MHz": 0.148}, "H3": {"Vzz_1e21_V_per_m2": 2.71, "asymmetry": 0.05, "isotope": "2H", "quadrupole_coupling_size_MHz": 0.187, "highest_NQR_line_MHz": 0.143}, "H4": {"Vzz_1e21_V_per_m2": 2.35, "asymmetry": 0.14, "isotope": "2H", "quadrupole_coupling_size_MHz": 0.162, "highest_NQR_line_MHz": 0.127}, "H5": {"Vzz_1e21_V_per_m2": 2.68, "asymmetry": 0.04, "isotope": "2H", "quadrupole_coupling_size_MHz": 0.185, "highest_NQR_line_MHz": 0.14}, "H6": {"Vzz_1e21_V_per_m2": 2.7, "asymmetry": 0.07, "isotope": "2H", "quadrupole_coupling_size_MHz": 0.186, "highest_NQR_line_MHz": 0.143}, "H7": {"Vzz_1e21_V_per_m2": 2.73, "asymmetry": 0.04, "isotope": "2H", "quadrupole_coupling_size_MHz": 0.189, "highest_NQR_line_MHz": 0.144}, "H8": {"Vzz_1e21_V_per_m2": 1.98, "asymmetry": 0.22, "isotope": "2H", "quadrupole_coupling_size_MHz": 0.137, "highest_NQR_line_MHz": 0.11}}}, "structure": {"cell": {"a": 5.348, "b": 9.959, "c": 11.614, "alpha": 74.43, "beta": 85.36, "gamma": 83.36}, "sites": [["Pb", "2i", 0.2241, 0.4858, 0.1644], ["C", "2i", 0.0107, 0.9853, 0.8541], ["C", "2i", 0.0593, 0.8021, 0.3028], ["C", "2i", 0.1358, 0.8902, 0.1946], ["C", "2i", 0.1671, 0.1633, 0.6395], ["C", "2i", 0.2321, 0.9532, 0.7937], ["C", "2i", 0.2597, 0.2465, 0.5209], ["P", "2i", 0.1696, 0.1759, 0.4021], ["O", "2i", 0.0757, 0.3446, 0.0286], ["O", "2i", 0.1047, 0.4959, 0.6504], ["O", "2i", 0.1271, 0.8108, 0.5886], ["O", "2i", 0.2655, 0.2613, 0.2826], ["O", "2i", 0.2702, 0.0226, 0.4283], ["O", "2i", 0.2768, 0.5437, 0.7956], ["O", "2i", 0.3142, 0.2367, 0.9143], ["O", "2i", 0.4871, 0.5196, 0.3457], ["O", "2i", 0.4822, 0.3402, 0.0278], ["N", "2i", 0.2915, 0.3057, 0.9888], ["N", "2i", 0.3041, 0.0427, 0.6908], ["N", "2i", 0.299, 0.5065, 0.6985], ["H", "2i", 0.0449, 0.0865, 0.0625], ["H", "2i", 0.1725, 0.7065, 0.344], ["H", "2i", 0.1788, 0.355, 0.5048], ["H", "2i", 0.1892, 0.8953, 0.5276], ["H", "2i", 0.3105, 0.8619, 0.1485], ["H", "2i", 0.3552, 0.8576, 0.8229], ["H", "2i", 0.4647, 0.2453, 0.5141], ["H", "2i", 0.4723, 0.0148, 0.6453]], "relaxed_in": "r²SCAN+rVV10", "starting_structure": "a measured one from the Crystallography Open Database"}, "ground_state": {"method": "r²SCAN+rVV10", "program": "dft", "energy_above_hull_meV_per_atom": 441, "magnetic_order": "none"}, "notes_on_the_results": {"notes": ["By Löwdin's projections, N1's p orbital along the axis of Vzz holds 0.98 electrons, and the two across it 1.07 each on average; N2's p orbital along the axis of Vzz holds 1.19 electrons, and the two across it 1.37 each on average; N3's p orbital along the axis of Vzz holds 0.98 electrons, and the two across it 1.07 each on average. These counts move charge from anions to cations, so they compare only between sites with like neighbours, and to about 0.03 electron. In our tests an imbalance of under 0.2 electron followed the gradient poorly.", "Where the asymmetry is near 1, Vzz's sign and axis say little."]}, "run_times": {"this_property": ["r²SCAN+rVV10 single point with electric field gradients (56 atoms, 80 k-points): 63 s on 16 vCPUs (Intel Xeon).", "r²SCAN+rVV10 single point (56 atoms, 80 k-points): 78 s on 16 vCPUs (Intel Xeon).", "Together these used 38 vCPU-minutes."]}}